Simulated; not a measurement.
{"formula": "Cs2RhBr2F4", "space_group": "I4/mmm", "property": "magnetic ground state among collinear orders", "method": {"name": "r²SCAN+rVV10", "program": "dft", "known_error": "On insulators without a U in our tests, it told rightly whether a magnet has a net moment or is an antiferromagnet in 124 of 135, missed measured ordered moments by 0.4 μB on average, and gave an order to 9 of 22 that really have none. Its competing phases and elements may have used any of our builds. Put on one zero, their energies agreed within 0.13 meV per atom in nine of ten, but about one magnetic run in fifty ended in another state."}, "notes": ["The moments are spins alone, and a site's is that within a sphere whose radius is about 0.4 of its atom's shortest bond. That holds only a third to three quarters of a 4d or 5d ion's spin.", "Without a U, the gap in r²SCAN+rVV10 of a compound with moments on an open d shell can be several times too narrow."], "caution": "Some of these results are doubtful; see the notes after them.", "values": {"magnetic_order": "ferromagnetic", "kind_of_order_is_decided_in_this_method": false, "net_moment_μB_per_formula_unit": 1.0, "magnetisation_T": 0.056, "site_moments_μB": {"Rh": 0.61, "F": 0.06}, "list_of_orders": [{"order": "spins opposed in half of the Rh–Rh pairs at 6.52 Å and half at 7.10 Å", "energy_meV_per_magnetic_atom": -0.1}, {"order": "spins opposed in all of the Rh–Rh pairs at 6.52 Å and none at 7.10 Å", "energy_meV_per_magnetic_atom": -0.1}, {"order": "spins opposed in half of the Rh–Rh pairs at 6.52 Å and all at 7.10 Å", "energy_meV_per_magnetic_atom": 0.0}, {"order": "parallel spins", "energy_meV_per_magnetic_atom": 0}]}, "structure": {"cell": {"a": 7.105, "c": 8.318}, "sites": [["Cs", "4d", 0, 0.5, 0.25], ["Rh", "2a", 0, 0, 0], ["Br", "4e", 0, 0, 0.2986], ["F", "8h", 0.1907, 0.1907, 0]], "relaxed_in": "r²SCAN+rVV10", "starting_structure": "a calculated one from the Alexandria database"}, "ground_state": {"method": "r²SCAN+rVV10", "program": "dft", "energy_above_hull_meV_per_atom": 34}, "notes_on_the_results": {"notes": ["By their coarse meshes of k-points, the list's energies can be several meV off.", "The lowest orders that were compared lie within 1 meV per magnetic atom of each other, so in this method the crystal would order only below about 10 K, if at all, unless other pairs of spins couple more strongly.", "The magnetic order is undecided, since the lowest states are too close to rank with confidence. One of them has opposed spins and no net moment, and the values are for another.", "No state is clearly lower than this one, of those found from five collinear starts. The list's distances and energies, per Rh, are from rougher runs with fewer k-points, on the structure relaxed from parallel spins. With the full k-points, and relaxed only where that promised a gain, the best other state lies 0.1 meV per Rh lower. That is so slight that parallel spins are shown by convention. The gap depends on the order: in r²SCAN+rVV10 and on the same k-points, another state, with opposed spins and no net moment, has a gap that is 0.09 eV wider. The list leaves out the state without moments, which lies at +331.", "The ground state leaves out spin–orbit coupling, which is strong on Rh, and can change or remove the moments, and with them the order and any gap."]}}